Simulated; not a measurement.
{"step": "Al(CH3)3* → Al(CH3)2* + CH3*", "face": "W(110)", "about": "Part of a network of reactions for the thermal atomic layer deposition of W on itself. The slab was cut from the crystal at rev-vdW-DF2's lattice (a = 3.172 Å), and is 6.7 Å thick, with its lowest 50% of atoms held. In rev-vdW-DF2's tests of this slab with Cl, CO and an adatom, a finer k-mesh than the energies' moved an energy of adsorption by up to 0.04 eV (2.1%), a wider cell (where the site was the same) by 0.010 eV (0.5%), and more held layers by 0.02 eV (0.8%), where the percentages are of those energies' mean size.", "method": "Plane-wave PAW DFT in our DFT code. rev-vdW-DF2 made the structures and vibrations, from starts that learned potentials proposed, and r²SCAN+rVV10, optB88-vdW and RPBE are single points on those structures. optB88-vdW is close kin to rev-vdW-DF2, so their agreement shows little, and RPBE has no dispersion, so it binds large fragments too weakly. A star marks what is adsorbed. Each fragment is alone in its cell on a clean face, where a film that grows is crowded and rough. Energies are electronic, with no zero-point energy unless they say so. The slab is W64, with its lowest 32 atoms held, in a cell of 1.14 nm² by 25 Å, with a dipole correction. Its k-mesh is 3×3 for structures and 3×3 for energies, which are extrapolated from a Gaussian smearing of 0.2 eV. Each energy had a search for lower electronic states. rev-vdW-DF2's also tested for a magnet, and the other methods have spin only where it found one. Wavenumbers are with the slab held still, so by the reduced mass the stretch of a bond to one of its atoms is too low, by up to about half where that atom is much the lighter. Reactants and products are each at their lowest found, and apart, from runs that aren't among those timed here. For a metal complex that any cycle doses, a whole silane, H2, O2, O3 and N2O, that is only among the forms in which it lands from the gas. Free molecules and solids were relaxed in rev-vdW-DF2 too, in cells and meshes of their own, and each method has one cutoff for them and the slab. Atoms count as bonded within 1.22 times the sum of their covalent radii plus 0.1 Å, and hollows of different stacking aren't told apart.", "search": "The learned potential PET-MAD began 18 scans and 40 guesses with the bonds half made, and refined the lowest, which it also tried at 24 other places. Another learned potential climbed from 32 copies of the lowest tops. DFT tried 2 of the lowest paths, and a lower one may exist. Moves between sites and conformers are taken to be faster than the step. One calculator jumped between all these structures, which is the likely cause of any warning on its trajectory's energy.", "known_errors": ["Against 15 barriers of small molecules on Ru, Rh, Ir and NiAl, derived from measurements (three are those of functionals that match molecular beams, one of them RPBE), the mean absolute error was 0.41 eV (46% of the mean size) in rev-vdW-DF2, 0.50 (55%) in r²SCAN+rVV10, 0.35 (39%) in optB88-vdW and 0.16 (18%) in RPBE. On average rev-vdW-DF2 put the 7 from the gas 0.56 eV (77%) too low, the 5 splittings on the surface 0.29 eV (31%) too low and the 3 recombinations 0.28 eV (22%) too high. In rev-vdW-DF2, 29 differences between them of over 0.2 eV (0.87 on average) were 58% off, and 86% had the right sign. So rev-vdW-DF2 missed our pass mark (0.2 eV and 25%, with differences under 50% off and 85% right in sign). RPBE met it. Trends between faces are barely tested. No measured case had a halogen, a precursor or a large ligand, or was on Mo or a silicide.", "In all 26 whole reactions that were checked against tabulated enthalpies (of metal halides, carbonyls and RuO₄), all four methods put the way from the gaseous precursor to the film too far uphill, by a mean 1.6 to 1.9 eV a molecule (47% to 57% of the mean size). Their spread doesn't show this error, and how it's shared among the steps is unknown.", "A random 162 steps were searched again on PET-MAD alone, about three times as hard and from another seed. In rev-vdW-DF2 its top was over 0.1 eV lower (about 14% of a typical barrier) in 24, and that much higher in 11. Only 10 of the lower ones were converged saddles that lead to the products, and those were at most 0.5 eV lower.", "As a test of the program alone, VASP made r²SCAN+rVV10 single points on the same structures for 1099 steps of smaller fragments without spin. Its barriers differed from our DFT code's by a mean 0.004 eV (0.6% of their mean size), and by at most 0.03."], "outcome": "The top is a saddle that was converged on DFT's forces, with a negative curvature along its mode. DFT relaxations from its two sides gave the structures before and after it. Those could stop at 0.05 eV/Å, so either may be a shelf and no true minimum. The saddle's mode hardly changes the reacting Al–C distance, so it's mainly another motion, such as a turn, a slide or an approach to the slab.", "top_above_the_reactants_eV": {"rev-vdW-DF2": 0.05, "r²SCAN+rVV10": 0.08, "optB88-vdW": 0.02, "RPBE": -0.02, "range": "0.10 eV, of values near zero (0.06 eV without RPBE)"}, "top_above_the_free_molecule_eV": {"rev-vdW-DF2": -1.83, "r²SCAN+rVV10": -2.21, "optB88-vdW": -1.73, "RPBE": -0.63, "range": "1.58 eV, 99% of their mean size (0.48 eV without RPBE)", "signs": "agree"}, "reaction_energy_eV": {"rev-vdW-DF2": -0.66, "r²SCAN+rVV10": -0.7, "optB88-vdW": -0.6, "RPBE": -0.79, "range": "0.19 eV, 28% of their mean size (0.10 eV without RPBE)", "signs": "agree"}, "rates": {"about": "By transition-state theory, at kT/h over the highest in free energy of the top and the two sides, with no tunnelling, diffusion or count of equivalent paths. Where two fragments meet, a constant is per site, and is to be multiplied by both coverages. The adsorbate's atoms vibrate harmonically on a rigid slab, with imaginary modes and those under 50 cm⁻¹ raised to that, which understates the entropy of what is loosely bound.", "°C": [200, 300, 400], "forward": {"rev-vdW-DF2_zero_point_change_to_the_top_eV": 0.02, "rev-vdW-DF2_prefactor_over_the_top_at_300_°C_per_s": "1.1e+13", "log10_rate_constant_per_s": {"rev-vdW-DF2": [12.3, 12.4, 12.6], "r²SCAN+rVV10": [11.9, 12.2, 12.3], "optB88-vdW": [12.6, 12.7, 12.8], "RPBE": [13.0, 13.1, 13.1], "range": [1.1, 0.9, 0.8], "range_without_RPBE": [0.7, 0.5, 0.5]}}, "backward": {"rev-vdW-DF2_zero_point_change_to_the_top_eV": 0.03, "rev-vdW-DF2_prefactor_over_the_top_at_300_°C_per_s": "1.3e+12", "log10_rate_constant_per_s": {"rev-vdW-DF2": [4.2, 5.6, 6.5], "r²SCAN+rVV10": [3.4, 4.9, 6.0], "optB88-vdW": [5.1, 6.3, 7.2], "RPBE": [3.5, 5.0, 6.1], "range": [1.7, 1.4, 1.2], "range_without_RPBE": [1.7, 1.4, 1.2]}}, "from_the_gas": {"about": "Of an ideal gas that is trapped at every collision, and then either leaves or takes this step, on 15 sites a nm².", "collisions_per_site_and_s_at_10_Pa": [9500.0, 8600.0, 8000.0], "log10_chance_per_collision": {"rev-vdW-DF2": [0.0, 0.0, 0.0], "r²SCAN+rVV10": [0.0, 0.0, 0.0], "optB88-vdW": [0.0, 0.0, 0.0], "RPBE": [-0.3, -1.0, -1.6], "range": [0.3, 1.0, 1.6], "range_without_RPBE": [0.0, 0.0, 0.0]}}}, "in_rev-vdW-DF2": {"apart": {"Al(CH3)3*": "Al to 3 W; C to 1 W (×3)", "Al(CH3)2*": "Al to 4 W; C to 1 W", "CH3*": "C to 3 W"}, "along_the_path": {"before": {"eV_against_the_top_on_the_structures_mesh": -0.02, "parting_Al1–C6_Å": 2.13, "bonded": "Al to 3 W; C to 1 W"}, "top": {"eV_against_the_top_on_the_structures_mesh": 0.0, "parting_Al1–C6_Å": 2.16, "bonded": "Al to 3 W; C to 1 W (×2)"}, "after": {"eV_against_the_top_on_the_structures_mesh": -0.4, "parting_Al1–C6_Å": 3.36, "bonded": "Al to 4 W; C to 2 W; H to 1 W; C to 1 W"}}, "at_the_top": {"bonds_to_the_slab_Å": {"Al1–W(s)": [2.67, 2.73, 2.74], "C6–W(s)": [2.43], "C10–W(s)": [2.62]}, "own_bonds_Å": {"Al1–C2": 1.99, "Al1–C6": 2.16, "Al1–H7": 2.03, "Al1–C10": 2.02}, "bader_charge_e": 0.03, "bader_charges_e": {"Al1": 2.07, "C2": -0.71, "C6": -0.61, "C10": -0.76}, "work_function_eV": {"clean": 5.02, "with_it": 4.36}, "d_band_centre_of_the_bonded_atoms_when_clean_eV": 0.0, "largest_move_of_a_slab_atom_Å": 0.11, "wavenumbers_cm-1": "20i 76 104 122 137 138 168 189 208 235 255 266 408 484 520 579 599 618 640 648 659 1169 1200 1228 1317 1354 1370 1376 1381 1397 2710 2749 2895 2928 2940 2953 2998 3000 3006", "structure_Å": "Al1 0.00 0.00 2.17; C2 -1.49 -0.88 3.15; H3 -1.06 -1.62 3.85; H4 -2.03 -0.11 3.73; H5 -2.25 -1.42 2.56; C6 1.80 -1.16 2.49; H7 1.41 -0.72 3.45; H8 2.85 -0.83 2.53; H9 1.74 -2.24 2.69; C10 0.45 1.89 2.71; H11 -0.43 2.19 3.31; H12 1.34 1.81 3.35; H13 0.66 2.80 2.09; W(s) 1.40 -0.95 0.10; W(s) 0.48 1.70 0.10; W(s) -1.40 -0.96 0.02"}}, "run_times": ["a search for a fragment's poses with the learned potential PET-MAD (77 atoms): 457 s on 16 vCPUs (AMD EPYC).", "a search for a step's saddles with the learned potential PET-MAD (77 atoms): 898 s on 16 vCPUs (AMD EPYC).", "rev-vdW-DF2 search for a saddle and its ends in our DFT code, with the learned potential PET-MAD choosing the steps, 2 runs (77 atoms): 422 to 2,648 s each on 16 vCPUs (AMD EPYC, Intel Xeon).", "rev-vdW-DF2 relaxation of a slab in our DFT code (64 atoms): 78 s on 16 vCPUs (Intel Xeon).", "rev-vdW-DF2 single point on a slab in our DFT code, with a search for lower electronic states, 3 runs (64 to 77 atoms): 122 to 410 s each on 16 vCPUs (AMD EPYC, Intel Xeon).", "r²SCAN+rVV10 single point on a slab in our DFT code, with a search for lower electronic states, 2 runs (64 to 77 atoms): 151 to 184 s each on 16 vCPUs (AMD EPYC).", "optB88-vdW single point on a slab in our DFT code, with a search for lower electronic states, 2 runs (64 to 77 atoms): 45 to 68 s each on 16 vCPUs (AMD EPYC).", "RPBE single point on a slab in our DFT code, with a search for lower electronic states, 2 runs (64 to 77 atoms): 29 to 164 s each on 16 vCPUs (AMD EPYC, Intel Xeon).", "searches for saddles and their ends with a learned potential, and not DFT (77 atoms): 16 s on one shared H100.", "rev-vdW-DF2 force constants of an adsorbate by finite differences in our DFT code, 3 runs (77 atoms): 897 to 1,096 s each on 16 vCPUs (AMD EPYC, Intel Xeon)."]}